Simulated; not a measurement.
{"formula": "Bi2CuScSe5", "space_group": "Cmc2_1", "property": "spin–orbit splittings at the band edges", "method": {"name": "r²SCAN with spin–orbit coupling", "program": "dft", "known_error": "In our tests on 11 semiconductors with no atom heavier than tellurium, r²SCAN's split-off energies were typically 5% under the measured ones (in Carrier and Wei, arXiv:cond-mat/0403409), while its gaps are usually too narrow, and its spin splittings have had only one test against measurement (Sakano et al., arXiv:1205.3005)."}, "notes": ["The bands, and so the gap, were made self-consistent with spin–orbit coupling, with no atom moved.", "Coordinates of k are in the reciprocal axes of the conventional cell.", "The remaining notes are on the crystal's structure and ground state.", "The ground state's band edges weren't searched for again with spin–orbit coupling, so its gap with that may be too wide. The ground state's two gaps alone don't show whether spin–orbit coupling has inverted the bands.", "r²SCAN+rVV10 puts Cu's and Ag's filled d levels too high, so such a compound's gap is typically 0.6 to 1.1 eV too narrow, and can close.", "With spin–orbit coupling a gap in r²SCAN+rVV10 is usually too narrow, unless the bands are inverted, so it needn't be nearer the real one than the gap without."], "caution": "Some of these results are doubtful; see the notes after them.", "structure": {"cell": {"a": 3.994, "b": 18.183, "c": 12.387}, "sites": [["Bi", "4a", 0, 0.0962, 0], ["Bi", "4a", 0, 0.1402, 0.4013], ["Cu", "4a", 0, 0.4231, 0.1891], ["Sc", "4a", 0, 0.1968, 0.7358], ["Se", "4a", 0, 0.0503, 0.7875], ["Se", "4a", 0, 0.2909, 0.3893], ["Se", "4a", 0, 0.3062, 0.0926], ["Se", "4a", 0, 0.3501, 0.7444], ["Se", "4a", 0, 0.4922, 0.0246]], "relaxed_in": "r²SCAN+rVV10", "starting_structure": "a calculated one from the Alexandria database"}, "values": {"r²SCAN_gap_without_the_coupling_eV": 0.74, "r²SCAN_gap_with_the_coupling_eV": 0.46, "valence_top_at": "near k = (0, 0.08, 0)", "conduction_bottom_at": "near k = (0, 0.08, 0)", "valence_spin_splitting_meV": 2, "valence_spin_splitting_coefficient_α_eV_Å": 0.07, "conduction_spin_splitting_meV": 42, "conduction_spin_splitting_coefficient_α_eV_Å": 0.74}, "ground_state": {"method": "r²SCAN+rVV10", "program": "dft", "energy_above_hull_meV_per_atom": 28, "magnetic_order": "none"}, "notes_on_the_results": {"notes": ["In so narrow a gap the coupling may have inverted the bands, which this calculation doesn't check.", "r²SCAN's gap with the coupling, 0.46 eV, is well under HSE06's with spin–orbit coupling, 0.87, which can make the spin splittings many times too large.", "Without the coupling, neither edge is a threefold level that lies clear of the other bands, so no split-off energy is given.", "Spins at the valence edge: the band's two branches lie 1.6 meV apart. The edge lies 0.029 Å⁻¹ from Γ, where time reversal makes them meet, and under 1 meV higher than the band there. Near Γ they part by 2αk, with a linear coefficient α of 0.07 eV Å along [1 0 0], under 0.05 along [0 1 0], and next to nothing at right angles to both. The spins mix Rashba's pattern with Dresselhaus's. Their component along any one axis makes up at most 90% of their squared length, with each direction of k weighted by its splitting squared. But the spin–orbit field that splits the branches keeps less to one axis than the spins do, since they follow it more fully along some axes than along others. The field's share, which is the largest α² over the sum of α² along α's three principal axes, is 85%, and counts as the overall share. Rashba's pattern makes up 80% of the spins' squared length, with the same weights.", "Spins at the conduction edge: the band's two branches lie 42 meV apart. The edge lies 0.029 Å⁻¹ from Γ, where time reversal makes them meet, and 13 meV lower than the band there. Near Γ they part by 2αk, with a linear coefficient α of 0.74 eV Å along [0 1 0], 0.52 along [1 0 0], and next to nothing at right angles to both. The spins mix Rashba's pattern with Dresselhaus's. Their component along any one axis makes up at most 88% of their squared length, with each direction of k weighted by its splitting squared. But the spin–orbit field that splits the branches keeps less to one axis than the spins do, since they follow it more fully along some axes than along others. The field's share, which is the largest α² over the sum of α² along α's three principal axes, is 67%, and counts as the overall share. Rashba's pattern makes up 83% of the spins' squared length, with the same weights."]}, "run_times": {"this_property": ["r²SCAN single point, 2 runs (18 atoms): 19 s (20 k-points) and 36 s (80 k-points) on 4 vCPUs (AMD EPYC).", "r²SCAN single point with band energies (18 atoms, 80 k-points, bands at 86 k-points): 42 s on 16 vCPUs (AMD EPYC).", "r²SCAN single point with band energies (18 atoms, 80 k-points, bands at 4 k-points): 42 s on 4 vCPUs (AMD EPYC).", "r²SCAN+SOC single point with band energies (18 atoms, 40 k-points, with a search for the band edges over many further k-points): 2.4 min on 16 vCPUs (AMD EPYC).", "Together these used 57 vCPU-minutes."]}}